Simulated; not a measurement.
{"formula": "Y2Rh3Sb", "space_group": "P6_3/mmc", "property": "electric field gradients and quadrupole couplings", "method": {"name": "r²SCAN", "program": "dft", "known_error": "In our tests on 74 crystals, 83 quadrupole couplings of various elements lay typically 10% from the measured ones, and within 25% four times in five, though small ones can be far off."}, "notes": ["The gradients are for atoms at rest. Vzz is the tensor's principal value of largest size. A coupling is the size of eQVzz/h, for the isotope's tabulated quadrupole moment Q (Stone, IAEA, INDC(NDS)-0833, 2021).", "Spin–orbit coupling is left out, which can move the gradients at and beside Sb. In our tests it moved some heavy elements' by next to nothing, and Bi's in Bi₂Se₃ by over half."], "caution": "Some of these results are doubtful; see the notes after them.", "structure": {"cell": {"a": 5.602, "c": 8.326}, "sites": [["Y", "4f", "1/3", "2/3", 0.0625], ["Rh", "6h", 0.8269, 0.6538, 0.25], ["Sb", "2a", 0, 0, 0]], "relaxed_in": "r²SCAN", "starting_structure": "a calculated one from the Alexandria database"}, "values": {"sites": {"Y": {"Vzz_1e21_V_per_m2": 0.75, "asymmetry": 0.0}, "Rh": {"Vzz_1e21_V_per_m2": -5.89, "asymmetry": 0.04}, "Sb": {"Vzz_1e21_V_per_m2": -2.38, "asymmetry": 0.0, "Vzz_axis": "along c", "isotope": "121Sb", "quadrupole_coupling_size_MHz": 31.2, "highest_NQR_line_MHz": 9.36}}}, "ground_state": {"method": "r²SCAN", "program": "dft", "energy_above_hull_meV_per_atom": 36, "magnetic_order": "none"}, "notes_on_the_results": {"notes": ["At Sb, a coarser mesh of k-points changes the gradient by 5%.", "By Löwdin's projections, Sb's p orbital along the axis of Vzz holds 1.14 electrons, and the two across it 1.16 each on average. These counts move charge from anions to cations, so they compare only between sites with like neighbours, and to about 0.03 electron. In our tests an imbalance of under 0.2 electron followed the gradient poorly.", "At Y and Rh, a coarser mesh of k-points may change the gradient by up to a quarter, or by 0.04 × 10²¹ V/m² where it is small."]}, "run_times": {"this_property": ["r²SCAN single point with electric field gradients (12 atoms, 1,152 k-points): 12 s on 16 vCPUs (AMD EPYC).", "r²SCAN single point with electric field gradients (12 atoms, 486 k-points): 24 s on 4 vCPUs (AMD EPYC).", "r²SCAN single point (12 atoms, 486 k-points): 29 s on 4 vCPUs (AMD EPYC).", "Together these used 6.7 vCPU-minutes."]}}